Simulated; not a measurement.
{"formula": "Bi2MnCrO6", "space_group": "P1", "property": "band gap", "method": {"name": "HSE06, without phonons or spin–orbit coupling, but for the values that name the coupling", "program": "dft", "known_error": "In our tests on 44 magnetic insulators of 3d metals, HSE06 missed the measured gap, mostly an edge of absorption, by 0.7 eV on average, and was usually too wide."}, "notes": ["The least direct gap is taken within one spin.", "That is with the moments along c, and is only an estimate, since a magnet's band edges may be other states in the two methods.", "Coordinates of k are in the reciprocal axes of the conventional cell.", "The remaining notes are on the crystal's structure and ground state.", "r²SCAN+U can choose the wrong magnetic order, or give one to a crystal that really has none."], "values": {"band_gap_eV": 2.05, "gap_type": "indirect", "valence_top_at": "zone-boundary point k = (0.5, −0.5, 0)", "conduction_bottom_at": "Γ", "least_direct_gap_eV": 2.21, "least_direct_gap_at": "zone-boundary point k = (0.5, −0.5, 0)", "band_gap_with_spin_orbit_eV": 2.03, "sizes_of_the_largest_moments_within_atomic_spheres_μB": {"Mn": 3.33, "Cr": 2.45}}, "structure": {"cell": {"a": 5.392, "b": 5.451, "c": 5.637, "alpha": 118.69, "beta": 117.7, "gamma": 90.14}, "sites": [["Bi", "1a", 0, 0, 0], ["Bi", "1a", 0.4858, 0.5043, 0.0018], ["Mn", "1a", 0.7693, 0.3329, 0.5554], ["Cr", "1a", 0.2806, 0.8421, 0.5664], ["O", "1a", 0.0765, 0.1501, 0.5602], ["O", "1a", 0.1155, 0.6424, 0.1063], ["O", "1a", 0.4506, 0.1083, 0.0492], ["O", "1a", 0.5474, 0.6088, 0.6616], ["O", "1a", 0.6112, 0.1161, 0.6637], ["O", "1a", 0.9645, 0.6384, 0.5547]], "relaxed_in": "r²SCAN+U (U = 1.7 eV on Mn and 1 eV on Cr)", "starting_structure": "a calculated one from the Alexandria database"}, "ground_state": {"method": "r²SCAN+U", "program": "dft", "energy_above_hull_meV_per_atom": 41, "band_gap_eV": 0.74, "band_gap_with_spin_orbit_eV": 0.72, "magnetic_order": "ferromagnetic"}, "notes_on_the_results": {"notes": ["Both edges belong to the majority spin.", "The gap with spin–orbit coupling is HSE06's, less the 0.02 eV that the coupling takes from the gap in r²SCAN+U on this structure.", "The coupling changes the ground state's gap, and its direct gaps on average, by so little that the bands are taken not to be inverted by it."]}, "run_times": {"this_property": ["HSE06 single point with band energies (10 atoms, 4×4×4 k-mesh, bands at 2 k-points, spin-polarised): 48 s on 16 vCPUs (AMD EPYC)."]}}